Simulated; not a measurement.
{"formula": "BiZnF5", "space_group": "C2/c", "property": "spin–orbit splittings at the band edges", "method": {"name": "r²SCAN with spin–orbit coupling", "program": "dft", "known_error": "In our tests on 11 semiconductors with no atom heavier than tellurium, r²SCAN's split-off energies were typically 5% under the measured ones (in Carrier and Wei, arXiv:cond-mat/0403409), while its gaps are usually too narrow, and its spin splittings have had only one test against measurement (Sakano et al., arXiv:1205.3005)."}, "notes": ["The bands, and so the gap, were made self-consistent with spin–orbit coupling, with no atom moved.", "The crystal has an inversion, which with time reversal keeps every level twofold, so no band's spins are split.", "Coordinates of k are in the reciprocal axes of the conventional cell.", "The remaining notes are on the crystal's structure and ground state.", "Without spin–orbit coupling, the gap in r²SCAN of a compound of Pb, Bi or Po can be far wider than the real one, as it is in PbTe and Bi₂Te₃.", "With spin–orbit coupling a gap in r²SCAN is usually too narrow, so it needn't be nearer the real one than the gap without."], "caution": "The crystal's structure or ground state is in some doubt; see the notes after the results.", "values": {"r²SCAN_gap_without_the_coupling_eV": 4.3, "r²SCAN_gap_with_the_coupling_eV": 3.66, "valence_top_at": "zone-boundary point k = (1, 0, 0)", "conduction_bottom_at": "zone-boundary point k = (0.5, 0.5, 0)", "valence_spin_splitting_meV": 0, "valence_spin_splitting_coefficient_α_eV_Å": 0, "conduction_spin_splitting_meV": 0, "conduction_spin_splitting_coefficient_α_eV_Å": 0}, "structure": {"cell": {"a": 9.201, "b": 6.627, "c": 8.489, "beta": 118.13}, "sites": [["Bi", "4a", 0, 0, 0], ["Zn", "4e", 0, 0.5147, 0.25], ["F", "4e", 0, 0.8557, 0.25], ["F", "8f", 0.0385, 0.3179, 0.4396], ["F", "8f", 0.2302, 0.4361, 0.8365]], "relaxed_in": "r²SCAN", "starting_structure": "a calculated one from the Alexandria database"}, "ground_state": {"method": "r²SCAN", "program": "dft", "energy_above_hull_meV_per_atom": 137, "magnetic_order": "none"}, "notes_on_the_results": {"notes": ["Without the coupling, neither edge is a threefold level that lies clear of the other bands, so no split-off energy is given.", "The remaining notes are on the crystal's structure and ground state.", "The crystal's relaxation moved far from the starting structure.", "Another structure of this formula, one from the Materials Project in space group C2/c too but with its atoms arranged differently, lies 76 meV per atom below the crystal."]}, "run_times": {"this_property": ["r²SCAN+SOC single point with band energies (14 atoms, 48 k-points, with a search for the band edges over many further k-points): 8 s on 16 vCPUs (Intel Xeon)."]}}